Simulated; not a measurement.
{"formula": "DyMnSi", "space_group": "Pnma", "property": "Bader charges", "method": {"name": "r²SCAN, with Bader's analysis of the density", "program": "our DFT code", "known_error": "In our tests on ten compounds of lanthanides with 4f in the core, our DFT code's charge on the lanthanide was 0.03 to 0.08 e higher than VASP's, and no other element's differed by more."}, "notes": ["A Bader charge is not an oxidation state: in a salt it's usually smaller, and in an alloy it also counts how the atoms share the space.", "Our own script averages the atoms' charges, and gives any maximum of the density on a bond between two like atoms of a non-metal or metalloid to those atoms.", "Electrons between the atoms, as in an electride, count as an atom's unless the density has a maximum there.", "The remaining notes are on the crystal's structure and ground state.", "A real form can lie above another if it is made at high pressure or temperature. DFT can also misrank two forms, as r²SCAN puts rutile above anatase, and hcp Co above bcc.", "Dy is calculated as trivalent, with its 4f electrons held in the core, so their moment and levels are left out. Its PAW file is pslibrary's, regenerated with an added f projector that was set by agreement with VASP.", "A non-collinear magnetic order, of which none was calculated, may be lower.", "r²SCAN can give a metal moments that are too large, or that the real one lacks, and can choose the wrong order.", "r²SCAN's large moments on Mn made several metals' volumes over 5% too large in our tests."], "caution": "The crystal's structure or ground state is in some doubt; see the notes after the results.", "values": {"mean_charges_e": {"Dy": 1.44, "Mn": 0.17, "Si": -1.6}, "mean_basin_volumes_Å3": {"Dy": 17.0, "Mn": 15.7, "Si": 24.1}}, "structure": {"cell": {"a": 6.964, "b": 4.121, "c": 7.931}, "sites": [["Dy", "4c", 0.0171, 0.25, 0.1844], ["Mn", "4c", 0.1456, 0.25, 0.5626], ["Si", "4c", 0.2796, 0.25, 0.8865]], "relaxed_in": "r²SCAN", "starting_structure": "a calculated one from the Materials Project"}, "ground_state": {"method": "r²SCAN", "program": "our DFT code", "energy_above_hull_meV_per_atom": 7, "magnetic_order_without_4f_moments": "antiferromagnetic"}, "notes_on_the_results": {"notes": ["The remaining notes are on the crystal's structure and ground state.", "The crystal lies 7 meV per atom above another structure of this formula, one built by analogy with a form of YMnSi, in space group P4/nmm."]}, "run_times": {"this_property": ["Our DFT code, r²SCAN single point with Bader charges (12 atoms, 400 k-points, spin-polarised): 62 s on 16 vCPUs (AMD EPYC)."]}}